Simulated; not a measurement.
{"formula": "Sr3SeS2", "space_group": "Immm", "property": "band gap under pressure", "method": {"name": "r²SCAN+rVV10, from cells of slightly less and more volume with the shape and atoms relaxed, at 0 K", "program": "dft", "known_error": "In our tests of r²SCAN on nine mostly stiff crystals without moments, the gap's dE/d ln V was on average 1.0 eV from the measured one and its dE/dP 7 meV per GPa, though a soft crystal's error per GPa can be many times that."}, "notes": ["The remaining notes are on the crystal's structure and ground state.", "The gap in r²SCAN+rVV10 is typically 20 to 30% too narrow, by our tests."], "structure": {"cell": {"a": 4.304, "b": 6.098, "c": 12.926}, "sites": [["Sr", "2a", 0, 0, 0], ["Sr", "4i", 0, 0, 0.3279], ["Se", "2d", 0.5, 0, 0.5], ["S", "4j", 0.5, 0, 0.166]], "relaxed_in": "r²SCAN+rVV10", "starting_structure": "a calculated one from the Alexandria database"}, "values": {"gap_slope_with_pressure_meV_per_GPa": -40.4, "gap_slope_with_log_volume_eV": 2.08, "least_direct_gap_slope_with_log_volume_eV": 1.82, "hydrostatic_bulk_modulus_GPa": 51.5}, "ground_state": {"method": "r²SCAN+rVV10", "program": "dft", "energy_above_hull_meV_per_atom": 7, "band_gap_eV": 2.7, "magnetic_order": "none"}, "notes_on_the_results": {"notes": ["With 2% less and more volume (steps of 0.02 in ln V), and the shape and atoms relaxed, the pressure changes by +1.07 and −0.99 GPa, which is a bulk modulus of 51.5 GPa. Each 1% of volume changes a by 0.33%, b by 0.34% and c by 0.33%.", "The r²SCAN+rVV10 gap changes by −43 meV when squeezed and by +40 meV when stretched, so dE/d ln V is 2.08 eV and dE/dP is −40.4 meV per GPa.", "The least direct gap changes by −38 meV when squeezed and by +35 meV when stretched, so its dE/d ln V is 1.82 eV and its dE/dP is −35.3 meV per GPa."]}, "run_times": {"this_property": ["r²SCAN+rVV10 relaxation in a fixed cell, 6 runs (6 atoms, 240 k-points): from 6 s to 7 s (both of those: 1 step) on 16 vCPUs (AMD EPYC), summing to 40 s.", "r²SCAN+rVV10 single point with band energies, 3 runs (6 atoms, bands at 46 k-points): from 9 s to 11 s (both of those: 72 k-points) on 4 vCPUs (AMD EPYC), summing to 30 s.", "Together these used 13 vCPU-minutes."]}}